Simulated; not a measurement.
{"formula": "In2S3", "space_group": "C2/m", "property": "band gap", "method": {"name": "HSE06, without phonons or spin–orbit coupling, but for the values that name the coupling", "program": "dft", "known_error": "In our tests on 150 semiconductors to which it gave 1 to 4 eV, HSE06 missed the measured gap by 0.3 eV on average, and was up to about 1 eV too narrow in ionic ones."}, "notes": ["HSE06's band edges were sought on its k-mesh, at points where the ground state's bands lie at or near their edges, and where its own levels pointed to a narrower gap. So a place that symmetry doesn't fix is usually taken from those bands, and is only rough.", "Coordinates of k are in the reciprocal axes of the conventional cell."], "values": {"band_gap_eV": 1.59, "gap_type": "indirect", "valence_top_at": "near k = (0, 0.31, 0)", "conduction_bottom_at": "Γ", "least_direct_gap_eV": 1.71, "least_direct_gap_at": "Γ", "band_gap_with_spin_orbit_eV": 1.59}, "measured": ["Measured on In2S3 (β, I41/amd): band gap 2.0 eV.", "Measured on In2S3 (β, I41/amd): band gap 2.0 eV (direct).", "Measured on In2S3 (I41/amd): band gap 2.12 eV (powder, optical characterisation).", "Measured on In2S3 (β, I41/amd): smallest direct gap 2.0 eV (300 K, optical).", "Measured on In2S3 (β, I41/amd): smallest direct gap 2.03 eV (300 K, optical)."], "structure": {"cell": {"a": 13.054, "b": 3.811, "c": 10.194, "beta": 92.98}, "sites": [["In", "4i", 0.0752, 0, 0.3154], ["In", "4i", 0.342, 0, 0.1084], ["S", "4i", 0.1145, 0, 0.7364], ["S", "4i", 0.1465, 0, 0.077], ["S", "4i", 0.3562, 0, 0.5709]], "relaxed_in": "r²SCAN+rVV10", "starting_structure": "a calculated one from the Alexandria database"}, "ground_state": {"method": "r²SCAN+rVV10", "program": "dft", "energy_above_hull_meV_per_atom": 131, "band_gap_eV": 1.02, "magnetic_order": "none"}, "notes_on_the_results": {"notes": ["Spin–orbit coupling doesn't change the gap in r²SCAN on this structure, and so is taken not to change HSE06's.", "The remaining notes are on the crystal's structure and ground state.", "The crystal lies 131 meV per atom above another structure of this formula, a measured one (COD 4000813) in space group I4_1/amd."]}, "run_times": {"this_property": ["HSE06 single point with band energies (10 atoms, 81 k-points, bands at 4 k-points): 27 s on 16 vCPUs (Intel Xeon).", "r²SCAN single point, 2 runs (10 atoms): 9 s (40 k-points) and 20 s (160 k-points) on 4 vCPUs (Intel Xeon).", "r²SCAN single point with band energies (10 atoms, 40 k-points, bands at 98 k-points): 10 s on 16 vCPUs (Intel Xeon).", "r²SCAN single point with band energies, 2 runs (10 atoms, 40 k-points): 11 s (bands at 14 k-points) and 12 s (bands at 15 k-points) on 4 vCPUs (Intel Xeon).", "r²SCAN+SOC single point with band energies (10 atoms, 40 k-points, with a search for the band edges over many further k-points): 16 s on 16 vCPUs (Intel Xeon).", "Together these used 18 vCPU-minutes.", "Of these, the runs added for a study of the band edges with spin–orbit coupling (methods run: r²SCAN, r²SCAN+SOC) used 10 vCPU-minutes.", "A calculation may also rest on runs that weren't added for it."]}}